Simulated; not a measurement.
{"formula": "Sr4Mn2O7", "space_group": "P2_1/c", "property": "magnetocrystalline anisotropy and orbital moments", "method": {"name": "r²SCAN with spin–orbit coupling, in the projected form, by second variation, without the spins' canting", "program": "dft", "known_error": "Our tests hardly cover such a crystal, and so don't give its error. r²SCAN has no unique form for spins that can tilt. On 60 random magnets with small cells, in the DFT code but with older PAW data and coarser k-meshes, the spin–orbit part in its multicollinear form, which we trust less, differed from the projected form's by a median of 21%, and had the other sign for 6."}, "notes": ["The anisotropy is for 0 K, and includes the dipolar energy. We haven't tested the orbital moments against measurements.", "An element's sites are numbered as they come in the structure.", "The remaining notes are on the crystal's structure and ground state.", "In our tests on oxides, the gap in r²SCAN with a U missed measured ones by 0.5 eV on average, and was about as often too wide as too narrow.", "r²SCAN+U can choose the wrong magnetic order, or give one to a crystal that really has none."], "caution": "Some of these results are doubtful; see the notes after them.", "structure": {"cell": {"a": 6.836, "b": 5.463, "c": 10.727, "beta": 113.2}, "sites": [["Sr", "4e", 0.2937, 0.2263, 0.205], ["Sr", "4e", 0.2945, 0.7357, 0.4433], ["Mn", "4e", 0.0008, 0.2538, 0.8775], ["O", "2a", 0, 0, 0], ["O", "4e", 0.0025, 0.5247, 0.7734], ["O", "4e", 0.3105, 0.7243, 0.1899], ["O", "4e", 0.3118, 0.2354, 0.465]], "relaxed_in": "r²SCAN+U (U = 1.7 eV on Mn)", "starting_structure": "a guess, made by putting other elements into another crystal's structure, and relaxing or resizing it with learned potentials"}, "values": {"anisotropy_constant_MJ_per_m3": 0.13, "anisotropy_energy_meV_per_magnetic_atom": 0.072, "easy_axis": "c", "hard_axis": "[401]", "direction_is_clear_of_the_known_error": null, "orbital_moments_μB": {"spins along c": {"Mn": -0.011}, "spins along b": {"Mn": -0.008}}}, "ground_state": {"method": "r²SCAN+U", "program": "dft", "energy_above_hull_meV_per_atom": 0, "magnetic_order": "antiferromagnetic"}, "notes_on_the_results": {"notes": ["In the calculated order, spins are opposed in all of the Mn–Mn pairs at 3.76 Å and in all at 3.82 Å. The real crystal's pattern can be another.", "These values may be far off, even in sign, since it is an insulator whose Mn has 4 of one spin's d orbitals, and none of the other's, over 80% full.", "Spin–orbit coupling is added to the collinear state by second variation. In r²SCAN the spin moments within atomic spheres are Mn ±3.05, O2 ±0.10 μB. This calculation leaves out the U, so its moments and gap differ from the ground state's. Without spin–orbit coupling, and on a rough k-mesh, the gap is about 2.2 eV.", "The easiest direction comes out as c. Spins along b cost 0.072 meV per magnetic atom more, and along [401], the hardest, 0.275. The barrier between the first two is K = 0.126 MJ/m³. In our tests on insulators semilocal functionals have missed by as much as this K, so which direction is easiest is in some doubt.", "In meV per magnetic atom, the energy along b less that along c is made of +0.099 from spin–orbit coupling in second variation and −0.027 from the dipolar fields between the atoms (without a sample's shape). Half the change in each element's spin–orbit energy is Sr +0.007, Mn +0.096, O −0.003. That splits what two elements cause together equally between them, and would add up to the first part if second order were exact.", "Orbital moments are means over a site's atoms, projected on orthogonalised (Löwdin) atomic orbitals, in second variation, and positive where parallel to the atom's spin.", "The dipolar part is summed over the spin density of the run without spin–orbit coupling. It leaves out each atom's field on itself, taking an atom to be all the points that lie nearest to it. With touching spheres as the atoms, it would be −0.022 meV per magnetic atom, in place of −0.027.", "In its projected form, r²SCAN sees the spin density only along the direction that is being tested, so a tilt of the spins away from that direction has no exchange field. Symmetry lets the spins cant when they lie along some of these directions. The projected form leaves out the energy of that canting, which can exceed the whole anisotropy, and reverse its sign. Second variation in the multicollinear form, which includes canting but can also give an ion a false anisotropy, above all one of spin ½, would make the whole energy along b less that along c +0.079 meV per magnetic atom, in place of +0.072.", "The finest k-mesh has 288 points, with a smearing of 0.05 eV. The directions are compared by their free energies at that smearing. The PAW data and the cutoff, of 594 eV, are the defaults of the DFT code."]}, "run_times": {"this_property": ["r²SCAN single point (26 atoms, 36 k-points, spin-polarised): 48 s on 8 vCPUs (Intel Xeon).", "NumPy and SciPy, dipolar sum over the spin density: 23 s on 8 vCPUs (Intel Xeon).", "r²SCAN single point with force-theorem magnetic anisotropy, continued from the converged state, 3 runs (26 atoms, 36 k-points, spin-polarised): from 90 s to 8.2 min (288-point k-mesh for the non-self-consistent bands) on 8 vCPUs (Intel Xeon), summing to 16 min.", "Together these used 2.3 vCPU-hours."]}}